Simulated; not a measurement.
{"formula": "Bi2O3", "space_group": "Pccn", "property": "point defect", "of": {"defect": "Eu on Bi's site"}, "method": {"name": "HSE06 supercell at one k-point, with the atoms held where r²SCAN left them after a search in PBEsol, and corrected for its size", "program": "VASP 6.6.1, with our DFT code for the band gap and the permittivities, and pydefect 0.10.1 for the correction", "known_error": "Levels of a 4f shell weren't checked against measurement, but in r²SCAN Eu's lay 1.1 and 2.9 eV nearer the valence band, in two crystals, than an empirical model of spectra puts them."}, "notes": ["Charges from +2 to −2 were calculated, in a supercell of 80 atoms whose images lie 11.2 Å apart. There, at one mean-value k-point, away from Γ, VASP relaxed 14 defect structures with PBEsol, and then, with r²SCAN, the best at each charge that the defect held. A relaxation stops, often at its first step in the second functional, once it is predicted to gain under 4 meV more in the first or 8 meV in the second, and that gain is counted. One that runs out of steps may have up to 50 meV left. The size correction (after Kumagai and Oba) uses a static permittivity of 15 to 63 by axis.", "Each charge's spin was set by Hund's rule. An electron that might trap itself beside it wasn't sought."], "caution": "Some of these results are doubtful; see the notes after them.", "structure": {"cell": {"a": 5.118, "b": 12.689, "c": 5.602}, "sites": [["Bi", "8e", 0.0418, 0.1261, 0.1823], ["O", "4c", 0.25, 0.25, 0.4902], ["O", "8e", 0.1256, 0.0575, 0.8343]], "relaxed_in": "r²SCAN", "starting_structure": "a measured one from the Crystallography Open Database"}, "values": {"stable_charges": null, "transition_levels": null}, "ground_state": {"method": "r²SCAN", "program": "our DFT code", "energy_above_hull_meV_per_atom": 0, "magnetic_order": "none"}, "notes_on_the_results": {"notes": ["VASP then ran HSE06 on five of the defect's structures and on the perfect cell, with the atoms held. Those are the states that were stable in r²SCAN or might become so, and the hybrid hasn't tested any other charge. The valence-band top is the perfect cell's highest level, moved by r²SCAN's step from its k-point to the true top, and the gap of 3.3 eV is HSE06's by our DFT code. These values leave out spin–orbit coupling, which narrows the ground state's gap by 0.09 eV.", "Its levels in HSE06 aren't settled, since not every run finished soundly.", "Counting from the valence-band top, the study from r²SCAN's energies, in the same gap, has (0/−1) at 2.29 eV.", "These further numbers aren't settled. By HSE06's own states, at +1, 0, −1 and −2, (+1/0) lies 0.14 eV above the valence-band top, and (0/−1) lies 0.58 eV below the conduction-band bottom. The energy of so spread a hole depends on the cell. At its one k-point, the perfect crystal's highest filled level lies 0.13 eV below the valence-band top, and the hole gains up to 0.09 eV by exchange with itself.", "Another form of this crystal is 3 meV per atom lower, so this one may be unstable to a distortion that this supercell can't hold.", "The remaining notes are on the crystal's structure and ground state.", "Without spin–orbit coupling, a wide gap in r²SCAN of an oxide of Bi is typically within about 10% of the measured edge of absorption."]}, "run_times": {"this_property": ["Our DFT code, r²SCAN single point (20 atoms, 24 k-points): 14 s on 4 vCPUs (AMD EPYC).", "Our DFT code, HSE06 single point (20 atoms, 24 k-points): 51 s on 16 vCPUs (AMD EPYC).", "Our DFT code, r²SCAN single point with band energies (20 atoms, 64 k-points, bands at 4 k-points): 18 s on 4 vCPUs (AMD EPYC).", "Our DFT code, r²SCAN DFPT Γ-point phonons, permittivity and Born charges with their ground state (20 atoms, 48 k-points, further k-points of its own for the field's response): 1.7 min on 16 vCPUs (AMD EPYC).", "Our DFT code, r²SCAN DFPT Γ-point phonons with their ground state (20 atoms, 168 k-points): 2.4 min on 16 vCPUs (AMD EPYC).", "pydefect, finite-size charge corrections, 20 runs: 2 to 3 s each on 4 vCPUs, summing to 46 s.", "Its runs, timed or not, include those on the perfect crystal, and the semilocal search for the defect's structures."]}}